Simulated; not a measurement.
{"defect": "interstitial O", "place": "0.9 Å into the Si from interface 1, Si(111) under SiO₂", "stack": "SiO₂ on Si(111)", "series": ["interstitial O in a stack of SiO₂ on Si(111), by its depth at interface 1, Si(111) under SiO₂"], "model": "The clean cell has 273 atoms and is 11.5 × 13.3 Å in the plane. It repeats 18 Å of Si and 12 Å of amorphous SiO₂, with no vacuum. In the plane the Si has r²SCAN's lattice constant (a = 5.444 Å). The film is one small, fully bonded network of about 2.3 g/cm³, which stands in for the glass. The channel's atoms with one, two and three bonds to O number 10, 1 and 0 at interface 1, and 10, 0 and 0 at interface 2. The cell is one of 48 networks that were annealed by switching bonds under a model of springs, with six H atoms on chosen sorts of site. The learned potential PET-MAD relaxed the lowest, and r²SCAN chose among eight for a low energy, a clean gap, a small field in the channel and a usual density. The cell was aged until 47 anneals and pushes with PET-MAD proposed nothing that r²SCAN put 0.01 eV lower. r²SCAN then relaxed its atoms and its period. A real interface has many local structures, and this is only one.", "method": "Plane-wave PAW DFT in our DFT code, with waves that fade out about a cutoff of 510 eV and end at 561, the one k-point (¼, ¼, ¼) and 0.01 eV of Gaussian smearing. The meta-GGA r²SCAN and the screened hybrid HSE06 each relaxed all the atoms, at a fixed lattice. The learned potential PET-MAD, which knows no charge, relaxed 154 starts near this site and proposed 15 forms. Rough neutral single points, and then the relaxed states' orbitals, suggested which charges could be stable with the Fermi level between about -1.6 and 2.7 eV on HSE06's scale below. No charge past ±4 was tried, nor past ±2 in a cell that differs from the clean one only by an O atom or an added H. r²SCAN relaxed the likeliest forms, and some that were built by rule, with the charge +1, 0, −1 or −2. In each charge that it held, it also relaxed any new form among the lowest two that another learned potential found from those forms and 32 or more distortions. That search had two rounds, whose starts and forms are counted together, repeats included. The second had more and other distortions, and handed up to twice as many forms to r²SCAN. HSE06 relaxed the lowest of them and further starts, with the charge +1, 0, −1 or −2. Each charge's lowest state was then solved again, in every functional, with a free spin and a search for lower electronic states. A charge counts only if it stays at the defect. Its periodic images are removed by this study's own solution of Komsa and Pasquarello's model, with a Gaussian charge and a fitted dipole between layers of calculated permittivity, lined up at the far atoms. As a check, HSE06 relaxed each state again in a cell of twice the area, without that search. A layer's band edges are calculated apart, in the same functional on a k-mesh, and lined up by the potential at its inner atoms. They are the bulk material's, and lack a thin layer's confinement, though a monolayer's are those of the lone sheet. A crystal's have r²SCAN's shift from spin–orbit coupling, which nothing else has, and a glass's lie in the tails of its bands. No energy has vibrations or temperature.", "known_errors": "Against 10 measured levels of dangling bonds at Si and SiC under SiO₂, HSE06 was 0.58 eV off on average (28% of the gap). That failed our check, as it did no better between like cases than predicting no change. On Si its +1/0 levels were on average 0.31 eV too low (28%), and its 0/−1 levels 0.13 eV too high (12%). On SiC those of a C adatom over a second-layer C, which may not be the measured centre, were 2.01 eV too high (62%). Against 46 measured levels of main-group defects in bulk crystals, placed in the middle of such stacks' channels, HSE06 gave a value for 43, and was 0.13 eV off on average (7% of the gap). That missed our marks, but beat predicting no change between like cases. Against 24 measured levels of transition metals placed likewise, HSE06 was 0.18 eV off on average (13% of the gap). That passed our check. Against 9 measured levels in insulators, which are less surely assigned, HSE06 gave a value for 7, and was 0.54 eV off on average (8% of the insulator's calculated gap), mostly too low. That missed our marks, but beat predicting no change between like cases. Against 36 measured valence offsets at insulators, HSE06 was 0.73 eV off on average (36% of their size), mostly too low. That missed our marks, but beat predicting no change between like cases. HSE06's isotropic hyperfine couplings were a median of 22% from 9 measured ones. That missed our marks, but beat predicting no change between like cases. This stack's HSE06 barrier for holes from Si into amorphous SiO₂, as a mean over its interfaces, is 0.90 eV (20%) under the median of 4 laboratories' measurements. This stack's HSE06 barrier for electrons from the valence edge of Si into amorphous SiO₂, as a mean over its interfaces, is 0.34 eV (8%) under the median of 2 laboratories' measurements. A 4×4 k-mesh moved r²SCAN's formation energies of seven defects by up to 0.03 eV (about 1%) in a stack on Si that is 12 Å wide, and a Si vacancy's by 0.18 eV (about 5%) in one of 11 Å. The search for forms had one round unless the method says two, and it can miss a lower one, above all in a glass. After one round, a harder search put some charge over 0.1 eV lower in r²SCAN in 18 of 70 random defects, by 0.55 eV on average (19% of those formation energies) and up to 1.3. After two, a third round did so in 8 of 50 others, by 0.47 eV on average (23% of those formation energies) and up to 1.0. A state with fewer than two unpaired electrons had our DFT code's light search for lower electronic states, and its standard one lowered none of 180 such states. In 139 defects, VASP's r²SCAN levels on the same structures differed by 0.02 eV on average (0.8% of the first layer's HSE06 gap).", "notes": ["In HSE06's charge 0 the added atom has displaced one of the stack's own, which leaves O192 as the interstitial. ", "None of the other charges that were tried gave HSE06 a deep level in that range. This cell can't show a shallow level.", "The defect may have further levels in its own layer's wider gap, since a charge whose orbital lies in the bands of Si can't be kept on it here."], "conventions": "Edges, levels and orbitals count from each functional's own valence edge of Si, where that layer comes nearest to the defect. A formation energy has the Fermi level there, and exchanges atoms with O₂ molecules. Atoms keep their numbers in the clean stack. The near atoms' places count from the defect's centre, with z across the layers. Each is at its periodic image nearest that, so a bond may cross the cell's edge. An IAO charge is an atom's charge in our DFT code's intrinsic atomic orbitals.", "band_edges_eV": {"HSE06": {"Si": {"valence": 0.0, "conduction": 1.13}, "amorphous SiO₂": {"valence": -3.52, "conduction": 3.95}}, "HISS": {"Si": {"valence": 0.0, "conduction": 1.41}, "amorphous SiO₂": {"valence": -4.02, "conduction": 4.52}}, "TASK": {"Si": {"valence": 0.0, "conduction": 1.0}, "amorphous SiO₂": {"valence": -3.29, "conduction": 5.21}}, "r²SCAN": {"Si": {"valence": 0.0, "conduction": 0.76}, "amorphous SiO₂": {"valence": -2.95, "conduction": 3.41}}, "G₀W₀ from HSE06, in the bulk crystal, on HSE06's scale, with no like correction to the defect's levels": {"known_error": "G₀W₀'s edges aren't shown to be better than the hybrids'. It has no vertex terms or vibrations, its gap of Si is 1.41 eV, or 26% over the 1.12 measured at room temperature, and a start from r²SCAN made seven crystals' gaps 6 to 15% narrower.", "Si": {"valence": -0.55, "conduction": 0.86}}}, "lowest held charges as the Fermi level rises through the gap of Si": {"HSE06": ["0"], "HISS": ["0"], "TASK": ["0"], "r²SCAN": ["0"]}, "charge_states": [{"charge": "0", "formation_energy_eV": {"HSE06": -3.23, "HISS": -3.5, "r²SCAN": -3.38}, "in_HSE06": {"net_spin_moment_mu_B": 0, "atoms": [{"atom": "O274", "bonds_angstrom": {"Si175": 1.602, "Si155": 1.605}, "bond_angles_degrees": [148.1], "iao_charge": -0.94}, {"atom": "Si127", "bonds_angstrom": {"O192": 1.626, "Si136": 2.324, "Si138": 2.361, "Si115": 2.382}, "bond_angles_degrees": [97.5, 107.5, 109.4, 109.9, 111.5, 120.0], "iao_charge": 0.48, "iao_charge_in_the_clean_stack": -0.14}, {"atom": "Si140", "bonds_angstrom": {"O192": 1.608, "O247": 1.637, "Si122": 2.301, "Si130": 2.346}, "bond_angles_degrees": [101.6, 103.9, 104.0, 114.2, 115.6, 117.1], "iao_charge": 1.05, "iao_charge_in_the_clean_stack": 0.58}, {"atom": "Si155", "bonds_angstrom": {"O248": 1.598, "O274": 1.605, "O246": 1.611, "O232": 1.617}, "bond_angles_degrees": [106.0, 106.8, 107.4, 110.2, 111.4, 115.0], "iao_charge": 1.84, "iao_charge_in_the_clean_stack": 1.84}, {"atom": "O247", "bonds_angstrom": {"Si175": 1.609, "Si140": 1.637}, "bond_angles_degrees": [130.1], "iao_charge": -0.91, "iao_charge_in_the_clean_stack": -0.94}, {"atom": "Si175", "bonds_angstrom": {"O225": 1.587, "O274": 1.602, "O247": 1.609, "O213": 1.615}, "bond_angles_degrees": [105.7, 106.0, 109.8, 110.2, 110.6, 114.6], "iao_charge": 1.84, "iao_charge_in_the_clean_stack": 1.84}, {"atom": "O192", "bonds_angstrom": {"Si140": 1.608, "Si127": 1.626}, "bond_angles_degrees": [151.4], "iao_charge": -0.91, "iao_charge_in_the_clean_stack": -0.91}], "new_bonds_angstrom": {"Si127–O192": 1.63, "Si140–O247": 1.64, "Si155–O274": 1.6, "Si175–O274": 1.6}, "broken_bonds_angstrom": {"Si127–Si140": 3.13, "Si155–O247": 4.09, "Si175–O192": 3.27}, "largest_move_of_a_host_atom_angstrom": {"within 5 Å": 2.45, "beyond": 0.33}, "included_correction_for_periodic_images_eV": 0.0, "near_atoms_angstrom": {"O274": [0.0, 0.0, 0.0], "Si175": [-0.1, 1.6, 0.03], "Si155": [0.9, -1.31, 0.2], "O247": [-1.0, 2.01, -1.24], "O232": [1.5, -1.69, -1.25], "O246": [-0.04, -2.44, 0.86], "O225": [-0.79, 2.09, 1.37], "O213": [1.38, 2.25, 0.04], "O248": [2.08, -1.06, 1.24], "O255": [-1.72, -1.02, 2.42], "Si184": [-1.32, -2.49, 1.86], "Si140": [-0.72, 1.82, -2.84], "Si144": [1.45, -1.44, -2.89], "O264": [-2.79, -1.81, -1.32], "Si130": [-0.56, -0.4, -3.59], "Si161": [2.52, 2.62, 1.13], "O203": [3.22, 1.26, 1.65], "O192": [0.79, 2.34, -3.03], "Si127": [1.9, 3.27, -3.77], "Si136": [3.77, 2.01, -3.21], "Si122": [-2.3, 3.16, -3.84], "Si138": [1.7, 5.49, -2.99], "Si115": [1.63, 3.14, -6.13]}}, "change of HSE06's formation energy in a cell of twice the area, eV": -0.07, "higher_forms_without_the_electronic_search": {"r²SCAN": [{"eV_higher": 0.27, "net_spin_moment_mu_B": 0, "new_bonds_angstrom": {"Si132–O264": 1.63, "Si142–O274": 1.65, "Si156–O274": 1.64}, "broken_bonds_angstrom": {"Si132–Si142": 3.11, "Si156–O264": 3.41}}, {"eV_higher": 5.6, "net_spin_moment_mu_B": 0, "new_bonds_angstrom": {"Si155–O274": 1.67, "O247–O274": 1.49}, "broken_bonds_angstrom": {"Si155–O247": 2.28}}]}}], "to_add_to_HSE06's_formation_energies_eV": {"with O from amorphous SiO₂ that is in equilibrium with the element Si": 4.29}, "HSE06's levels beyond that range, without the electronic search, eV": {"0/−1": 5.51, "0/−2": 3.1}, "charges_tried_and_not_held": {"HSE06": {"+1": "a hole lay in the stack's own filled states, wholly or in part"}, "r²SCAN": {"+1": "a hole lay in the stack's own filled states, wholly or in part"}}, "agreement_of_the_functionals": {"formation_energies_of_one_sign": "1 of 1"}, "run_times": ["r²SCAN relaxation in our DFT code, 12 runs (273 to 274 atoms): 68 to 977 s each on 16 vCPUs (AMD EPYC, Intel Xeon).", "search of the defect's forms with the learned potential PET-MAD, 2 runs (274 atoms): 663 to 1,148 s each on 16 vCPUs (AMD EPYC).", "r²SCAN single point with a search for lower states in our DFT code, 2 runs (273 to 274 atoms): 159 to 160 s each on 16 vCPUs (AMD EPYC, Intel Xeon).", "r²SCAN rough single points on the proposed forms in our DFT code, 5 runs (274 atoms): 25 to 98 s each on 16 vCPUs (AMD EPYC, Intel Xeon).", "relaxations with a learned potential, and not DFT, 6 runs (274 atoms): 3 to 12 s each on one shared H100.", "r²SCAN relaxation in our DFT code, 5 runs (273 to 274 atoms): 10 to 15 s each on one H100.", "r²SCAN single point with a search for lower states in our DFT code, 2 runs (274 atoms): 14 s each on one H100.", "HSE06 relaxation in our DFT code (273 atoms): 340 s on 16 vCPUs (AMD EPYC).", "HSE06 single point with a search for lower states in our DFT code (273 atoms): 35 s on one H200.", "HSE06 relaxation in our DFT code, 6 runs (274 to 547 atoms): 16 to 42 s each on one H100.", "HSE06 single point with a search for lower states in our DFT code (274 atoms): 37 s on one H100.", "HISS single point with a search for lower states in our DFT code (274 atoms): 50 s on one H100.", "HISS single point with a search for lower states in our DFT code (273 atoms): 85 s on one H200.", "TASK single point with a search for lower states in our DFT code (274 atoms): 13 s on one H100.", "TASK single point with a search for lower states in our DFT code (273 atoms): 125 s on 16 vCPUs (AMD EPYC).", "HSE06 relaxation in our DFT code (546 atoms): 43 s on one H200."]}